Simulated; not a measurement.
{"material": "amorphous SiO₂/largely crystalline HfO₂ with an oxide layer of 50% Sr and 50% V", "family": "dipole layers between amorphous silica and largely crystalline hafnia", "design": {"dopant": "V", "codopant": "Sr", "share": 50}, "added_cations_1e14_per_cm2": {"Sr": 3.63, "V": 3.63}, "method": "Learned potentials made this structure. NEP89 quenched the two films, and PET-MAD relaxed them, and then, with every mass set to 25 u, melted the middle of the stack at 5000 K, held it at 3200 K for 4.5 ps, cooled it to 1400 K in 9 ps and then to 100 K, and relaxed it. r²SCAN at 500 eV (PAW, Γ point, dipole correction) then relaxed it for up to 12 steps, towards 0.12 eV/Å. Atoms tagged 0 stayed where the potentials put them, and those tagged 2 moved as one body. The undoped stacks' and crystalline oxides' values were calculated beforehand in the DFT code, with the same PAW files. A threshold shift is the vacuum step of a blank, which is the same stack with a layer of HfO₂, less this stack's.", "check_against_measurements": "This method missed its check: for six elements, differences between mean shifts were 0.32 V off, where 0.25 was allowed and predicting no change gives 0.44. That supports a large change's direction, and not its size. The other quantities are unchecked. Measured with Sr alone, in other stacks: the most negative of five caps of unknown dose (Kirsch et al., Applied Physics Letters, 2008), whose shifts were 0.25 to 0.6 V in size (Sivasubramani et al., VLSI Symposium 2007). No measured shift was compared for V.", "limits": "There is no silicon channel, gate metal or fixed charge, and the layer was put at the interface by hand. The potentials have no explicit long-range electrostatics. PET-MAD's energies favour large dipoles more than r²SCAN's do, so it probably exaggerates differences between layers. The slab's free faces can set its gap. The melt's height is fixed by an assumed volume for each oxide, which the added thickness mostly repeats.", "note": "This is one small glass. Its step scatters from glass to glass by 0.6 to 1.2 V, depending on the layer, so only the mean of many is a prediction. A state's shares are as the DFT code divides it among the atoms, and another division would give other shares.", "zero_of_the_shifts": "The blank only adds HfO₂ to HfO₂, which should shift nothing, yet its vacuum step lies 0.26 ± 0.05 V from that of the stack with no layer, for an unknown cause. So the zero of these shifts is unsure by about that much, and those from the blank were mostly more negative than the measured ones.", "threshold_shift_of_all_cells_V": {"mean": -0.648, "standard_error": 0.08, "cells": 126, "mean_from_the_stack_with_no_layer": -0.387}, "r2SCAN": {"vacuum_step_hafnia_less_silica_eV": -0.679, "slab_gap_eV": 1.581, "highest_filled_state_shares": {"Si": 0.0, "O": 0.94, "Hf": 0.06, "Sr": 0.0, "V": 0.0}, "lowest_empty_state_shares": {"Si": 0.0, "O": 0.24, "Hf": 0.03, "Sr": 0.0, "V": 0.73}, "threshold_shift_V": -1.162, "largest_force_left_eV_per_angstrom": 0.106, "dopants": {"Sr": {"effective_coordination_number": 5.55, "oxygen_bond_angstrom": 2.548, "share_of_its_oxygens_on_Si": 0.5, "share_of_its_oxygens_on_Hf": 0.5}, "V": {"effective_coordination_number": 4.04, "oxygen_bond_angstrom": 1.74, "share_of_its_oxygens_on_Si": 0.17, "share_of_its_oxygens_on_Hf": 0.67}}, "Si_O_Si_bridges": 43, "oxygens_on_one_Si": 10, "O_O_bonds": 0}, "structure_from_the_learned_potentials": {"cell_angstrom": [10.5, 10.5, 30.0], "elements": "Si O O O O Si Si O O O Si O Si O O Si Si O Si Si O O O O O O O Si O O Si O O O O O O O Si O Si Si O O Si O Si O O O O Si O O O O Si O O O Si O O Si O O Si O O Si Si Si O O O O Hf O O Hf Hf O O O O O Hf O O O O O Hf O O O Hf O O O O O O Hf O O Hf Hf Hf O O O O O Hf O O Hf Hf Hf O O Hf O O Hf O O O O Hf Hf O O Hf O Hf O Hf Hf O Hf Hf O Sr Sr O O O V O O O V V Sr Sr O O V O O O O O O", "tags": "1111101001001000110101010100110100111100100110101001001000011110010110111121112112111211121211222122111121221212211111122222212121221122221222221111111111111111111111", "positions_angstrom": [[6.461, 3.538, 12.339], [7.193, 8.147, 11.902], [3.198, 5.027, 12.306], [6.671, 8.451, 15.378], [7.399, 3.891, 13.648], [1.683, 9.349, 6.15], [9.499, 6.09, 9.816], [3.358, 4.165, 8.746], [4.925, 0.256, 5.907], [9.302, 6.826, 11.246], [9.61, 0.079, 6.334], [5.833, 0.377, 8.374], [2.26, 1.314, 11.081], [0.012, 7.313, 9.026], [5.95, 8.423, 5.578], [5.747, 9.278, 8.644], [8.633, 2.916, 10.105], [1.584, 2.822, 11.582], [7.364, 8.308, 6.422], [6.133, 0.706, 13.249], [2.105, 6.207, 7.993], [3.182, 6.045, 14.955], [8.967, 1.576, 6.156], [4.454, 9.471, 16.574], [4.511, 8.769, 7.699], [5.447, 8.92, 10.165], [7.072, 8.589, 8.005], [4.584, 9.181, 6.104], [9.345, 1.717, 10.968], [10.23, 1.032, 13.353], [1.116, 0.447, 8.455], [2.677, 0.537, 12.37], [8.209, 4.13, 6.846], [3.106, 8.949, 5.427], [9.039, 7.884, 13.691], [5.649, 4.871, 11.913], [7.692, 0.651, 12.83], [5.377, 9.94, 12.584], [8.014, 2.541, 7.078], [8.266, 6.064, 8.746], [8.783, 8.126, 12.08], [0.682, 6.831, 7.621], [0.907, 7.991, 6.543], [9.427, 9.564, 11.687], [5.663, 8.6, 11.726], [1.533, 2.036, 8.44], [5.92, 9.768, 16.032], [8.243, 2.182, 8.65], [1.484, 5.216, 10.403], [2.145, 10.183, 7.462], [6.48, 2.259, 6.67], [9.216, 0.625, 12.194], [10.131, 0.107, 7.892], [10.202, 5.732, 6.965], [5.614, 2.201, 12.822], [7.892, 6.78, 6.253], [8.597, 5.654, 7.197], [3.987, 2.076, 7.48], [8.492, 9.428, 6.014], [9.49, 4.37, 10.071], [1.762, 4.409, 11.819], [3.916, 6.2, 10.11], [7.309, 3.216, 11.005], [5.31, 1.259, 7.111], [0.48, 10.253, 5.456], [3.463, 1.882, 10.098], [3.064, 2.584, 8.678], [1.337, 0.291, 10.088], [4.753, 7.349, 12.235], [2.675, 5.5, 9.313], [4.409, 5.874, 11.635], [7.254, 3.875, 15.339], [0.464, 3.835, 16.691], [3.744, 5.404, 20.935], [1.996, 9.296, 22.76], [7.253, 7.832, 20.666], [7.276, 9.329, 19.28], [7.847, 2.362, 15.701], [8.995, 9.296, 22.758], [3.692, 9.475, 19.211], [1.881, 6.671, 20.161], [3.747, 8.97, 24.572], [0.245, 2.64, 20.188], [9.067, 0.204, 18.927], [2.604, 2.824, 18.293], [1.992, 1.323, 22.558], [3.893, 4.252, 19.315], [1.972, 0.267, 18.986], [3.679, 7.921, 20.565], [5.496, 4.044, 22.758], [0.278, 5.447, 20.984], [8.996, 4.048, 22.762], [5.446, 6.914, 20.475], [5.127, 0.475, 18.859], [3.745, 1.277, 24.512], [0.244, 6.529, 24.523], [3.747, 10.408, 23.042], [9.096, 9.936, 15.624], [7.246, 6.528, 24.518], [1.997, 4.047, 22.757], [0.293, 7.99, 20.774], [7.166, 0.194, 20.792], [3.761, 0.129, 20.929], [5.445, 1.589, 20.454], [0.248, 3.718, 24.571], [7.27, 2.831, 20.721], [5.495, 7.823, 24.148], [0.245, 10.41, 23.043], [9.894, 5.618, 17.066], [7.244, 3.718, 24.573], [2.872, 5.726, 18.528], [0.245, 8.971, 24.571], [8.993, 1.324, 22.561], [3.675, 2.701, 20.663], [8.626, 1.184, 17.114], [8.996, 8.294, 18.983], [0.876, 4.928, 13.087], [9.03, 1.694, 20.382], [9.217, 6.642, 20.332], [8.995, 7.824, 24.149], [8.997, 6.575, 22.564], [3.747, 6.527, 24.52], [5.495, 2.572, 24.148], [5.493, 1.323, 22.562], [0.245, 1.277, 24.514], [1.919, 1.615, 20.462], [7.244, 8.969, 24.572], [8.28, 2.575, 18.529], [5.493, 6.571, 22.564], [5.813, 4.157, 15.951], [8.996, 2.572, 24.147], [1.995, 7.825, 24.152], [8.954, 7.416, 16.485], [7.277, 5.292, 20.873], [0.246, 5.162, 23.049], [5.497, 9.294, 22.756], [3.746, 5.161, 23.047], [7.246, 1.276, 24.519], [0.286, 9.368, 19.359], [7.246, 5.16, 23.046], [1.994, 6.575, 22.567], [1.996, 2.572, 24.144], [7.247, 10.41, 23.045], [3.745, 3.718, 24.572], [4.709, 6.591, 16.726], [4.749, 2.017, 16.737], [0.162, 1.235, 16.997], [5.615, 3.093, 18.909], [5.512, 8.299, 18.844], [8.487, 8.43, 15.275], [8.482, 4.825, 15.774], [1.629, 7.792, 13.641], [8.357, 5.174, 18.674], [7.127, 4.207, 19.45], [1.406, 2.459, 17.027], [1.606, 10.225, 14.165], [10.009, 3.283, 14.199], [2.344, 2.064, 15.712], [0.171, 6.32, 18.721], [1.696, 6.272, 14.262], [0.22, 0.192, 20.924], [5.634, 5.464, 18.997], [5.871, 0.487, 14.88], [1.959, 8.33, 18.783], [6.996, 10.315, 17.194], [0.588, 6.21, 15.565]]}, "structure_after_r2SCAN": {"cell_angstrom": [10.5, 10.5, 30.0], "elements": "Si O O O O Si Si O O O Si O Si O O Si Si O Si Si O O O O O O O Si O O Si O O O O O O O Si O Si Si O O Si O Si O O O O Si O O O O Si O O O Si O O Si O O Si O O Si Si Si O O O O Hf O O Hf Hf O O O O O Hf O O O O O Hf O O O Hf O O O O O O Hf O O Hf Hf Hf O O O O O Hf O O Hf Hf Hf O O Hf O O Hf O O O O Hf Hf O O Hf O Hf O Hf Hf O Hf Hf O Sr Sr O O O V O O O V V Sr Sr O O V O O O O O O", "tags": "1111101001001000110101010100110100111100100110101001001000011110010110111121112112111211121211222122111121221212211111122222212121221122221222221111111111111111111111", "positions_angstrom": [[6.444, 3.589, 12.124], [7.086, 8.06, 11.936], [3.24, 4.91, 12.207], [6.626, 8.634, 14.998], [7.536, 3.878, 13.303], [1.683, 9.349, 6.15], [9.504, 6.089, 9.792], [3.358, 4.165, 8.746], [4.925, 0.256, 5.907], [9.24, 6.815, 11.202], [9.61, 0.079, 6.334], [5.833, 0.377, 8.374], [2.214, 1.324, 11.095], [0.012, 7.313, 9.026], [5.95, 8.423, 5.578], [5.747, 9.278, 8.644], [8.607, 2.961, 10.053], [1.49, 2.825, 11.61], [7.364, 8.308, 6.422], [6.013, 0.767, 13.057], [2.105, 6.207, 7.993], [3.069, 6.077, 14.752], [8.967, 1.576, 6.156], [4.384, 9.382, 16.306], [4.511, 8.769, 7.699], [5.426, 8.837, 10.125], [7.072, 8.589, 8.005], [4.584, 9.181, 6.104], [9.277, 1.825, 11.02], [10.152, 0.746, 13.213], [1.116, 0.447, 8.455], [2.641, 0.584, 12.397], [8.209, 4.13, 6.846], [3.106, 8.949, 5.427], [9.11, 8.046, 13.509], [5.681, 4.974, 11.821], [7.589, 0.652, 12.729], [5.286, 9.986, 12.402], [8.014, 2.541, 7.078], [8.266, 6.064, 8.746], [8.68, 8.142, 11.936], [0.682, 6.831, 7.621], [0.907, 7.991, 6.543], [9.161, 9.574, 11.341], [5.587, 8.574, 11.696], [1.533, 2.036, 8.44], [5.821, 9.855, 15.778], [8.243, 2.182, 8.65], [1.468, 5.208, 10.368], [2.145, 10.183, 7.462], [6.48, 2.259, 6.67], [9.09, 0.553, 12.053], [10.131, 0.107, 7.892], [10.202, 5.732, 6.965], [5.562, 2.285, 12.636], [7.892, 6.78, 6.253], [8.597, 5.654, 7.197], [3.987, 2.076, 7.48], [8.492, 9.428, 6.014], [9.505, 4.375, 10.043], [1.756, 4.415, 11.779], [3.892, 6.244, 10.083], [7.172, 3.266, 10.734], [5.31, 1.259, 7.111], [0.48, 10.253, 5.456], [3.419, 1.912, 10.124], [3.064, 2.584, 8.678], [1.311, 0.296, 10.091], [4.646, 7.364, 12.242], [2.675, 5.5, 9.313], [4.379, 5.892, 11.598], [7.377, 3.942, 14.974], [0.871, 4.182, 16.078], [3.808, 5.544, 20.429], [2.065, 9.386, 22.229], [7.367, 7.93, 20.204], [7.434, 9.374, 18.819], [7.514, 2.348, 15.399], [9.063, 9.386, 22.228], [3.74, 9.585, 18.57], [1.972, 6.787, 19.645], [3.815, 9.059, 24.042], [0.334, 2.738, 19.628], [9.172, 0.299, 18.43], [2.673, 2.994, 17.805], [2.061, 1.413, 22.028], [3.988, 4.395, 18.84], [1.971, 0.41, 18.372], [3.743, 8.043, 19.981], [5.564, 4.134, 22.228], [0.359, 5.521, 20.467], [9.065, 4.138, 22.231], [5.521, 7.057, 19.978], [4.944, 0.766, 18.216], [3.814, 1.367, 23.982], [0.313, 6.619, 23.992], [3.816, 10.498, 22.511], [9.211, 9.77, 15.661], [7.314, 6.618, 23.987], [2.065, 4.137, 22.226], [0.387, 8.085, 20.27], [7.194, 0.316, 20.224], [3.824, 0.231, 20.363], [5.454, 1.663, 19.9], [0.317, 3.808, 24.041], [7.355, 2.961, 20.254], [5.564, 7.913, 23.618], [0.313, 10.5, 22.512], [10.009, 5.696, 16.641], [7.313, 3.808, 24.043], [2.992, 5.848, 18.017], [0.313, 9.061, 24.041], [9.062, 1.414, 22.031], [3.738, 2.823, 20.157], [8.62, 1.27, 16.689], [9.119, 8.34, 18.455], [0.861, 5.008, 12.998], [9.14, 1.795, 19.895], [9.309, 6.699, 19.838], [9.063, 7.914, 23.618], [9.065, 6.665, 22.034], [3.816, 6.617, 23.99], [5.564, 2.662, 23.617], [5.562, 1.413, 22.031], [0.314, 1.367, 23.984], [2.006, 1.7, 19.918], [7.312, 9.059, 24.042], [8.342, 2.664, 18.089], [5.562, 6.661, 22.034], [5.993, 4.529, 15.501], [9.064, 2.662, 23.617], [2.063, 7.915, 23.622], [8.537, 7.157, 16.131], [7.375, 5.416, 20.373], [0.314, 5.252, 22.519], [5.565, 9.384, 22.226], [3.815, 5.251, 22.516], [7.315, 1.366, 23.988], [0.362, 9.445, 18.848], [7.315, 5.249, 22.516], [2.063, 6.665, 22.037], [2.064, 2.662, 23.614], [7.315, 10.5, 22.514], [3.814, 3.808, 24.042], [4.839, 6.676, 16.269], [4.867, 2.365, 16.209], [0.053, 1.676, 16.262], [5.723, 3.236, 18.424], [5.644, 8.47, 18.403], [8.417, 8.421, 15.079], [8.802, 4.572, 15.376], [1.78, 7.806, 13.187], [8.497, 5.225, 18.225], [7.228, 4.267, 18.99], [1.52, 2.673, 16.516], [1.551, 10.089, 14.12], [10.133, 3.079, 13.807], [2.474, 2.157, 15.27], [0.301, 6.404, 18.25], [1.615, 6.433, 14.061], [0.308, 0.3, 20.4], [5.734, 5.599, 18.522], [5.631, 0.563, 14.655], [2.009, 8.443, 18.223], [6.956, 10.397, 16.851], [0.512, 6.842, 15.323]]}, "run_times": ["melt and quench of 2 cells with the learned potential PET-MAD, 64 runs (166 atoms): 2,007 to 5,670 s each on 4 vCPUs (AMD EPYC, Intel Xeon).", "r²SCAN relaxation, 128 runs (166 atoms): 115 to 1,144 s each on 16 vCPUs (AMD EPYC, Intel Xeon).", "HSE06 single point, 4 runs (166 atoms): 723 to 1,045 s each on 16 vCPUs (AMD EPYC, Intel Xeon)."]}